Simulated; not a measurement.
{"property": "hyperfine couplings of a paramagnetic defect, as ESR and ENDOR would see them", "host": "silicon", "formula": "Si", "defect": "In on a site of Si next to a vacancy of Si", "symbol": "In_Si–v_Si", "charge": 0, "spin_S": "1/2", "method": "Every coupling is calculated by DFT, and not measured, in the plane-wave PAW program VASP 6.6.1 (a patched build), with the tensors as in Szász, Hornos, Marsman and Gali (Phys. Rev. B 88, 075202). Each is under its method's name: the screened hybrid HSE06; DD-PBE0, an unscreened hybrid with a share of 1/ε∞ = 0.089 of exact exchange (with ε∞ from HSE06 in our DFT code); the meta-GGA r²SCAN; or the GGA PBEsol. With less exact exchange a trapped carrier tends to spread further. The cell has 216 sites, on r²SCAN's lattice from our DFT code, with the Γ point alone, a cutoff of 280 eV and the PAW files In and Si_GW. The starting structure and the spin came from an earlier search over sites, shapes and spins, in r²SCAN and HSE06 in our DFT code. HSE06 relaxed it at that spin, aiming at forces under 0.05 eV/Å. Each method was then made self-consistent at that one structure and spin, from HSE06's orbitals. To show the one k-point's error, which is probably smaller in the hybrids, PBEsol was also run on a 2×2×2 Monkhorst–Pack mesh. It leaves out the frozen core's polarisation at In and Si. No quadrupole coupling is given for In, as the field gradient there depends too much on the PAW file or on spin–orbit coupling. The calculation is scalar-relativistic, with no spin–orbit coupling, and so has no g shift and no orbital term. It has no vibrations either. Nuclear spins, moments and abundances are from EasySpin's table, after Stone (IAEA INDC(NDS)-0658 and 0650).", "lab_check": "For nuclei other than transition-metal guests' own, the method passed its check against 73 measured couplings of 45 centres: HSE06's median error in a coupling's size was 7%, with 65 within 30%. DD-PBE0's was 7%, r²SCAN's 10% and PBEsol's 19%. HSE06's median error in 16 measured quadrupole couplings' sizes was 8%, and 58 of 71 centres had the point group of their source's model. Signs weren't checked, and many of the measured values were read from abstracts or from others' tables. Another 8 measured centres have no finished calculation.", "known_error": "In tests in HSE06 on a few centres, the largest coupling of the atom with the most spin changed by up to 7% in a cell twice as large (5 centres, in SiC, AlN, Si₃N₄ and HfO₂), by up to 3% with a higher cutoff and finer grids (9 centres), and by under 1% when relaxed further (10). In the first two of those tests, weaker couplings changed by up to 11% and 6%. All of those were at the Γ point. For five more centres in smaller cells of InGaZnO₄, In₂O₃ and ZnO, three of them at a mean-value point, the higher cutoff and finer grids changed none by over 4%. In narrower gaps the spin reaches further, and the errors are larger: for Se⁺ in Si, in PBEsol, 512 sites on a mesh changed the nearest Si's coupling by about 20%, and a weaker one by over a factor of two. Each PAW file was tested on a few small radicals or free ions, against all-electron X2C in PySCF in the same functional, with the coupling's operator by our own code. Each isotope below has VASP's error in a for the worst test with s-like spin, and for the worst with pure p or d spin, whose a comes from polarisation alone, where there was such a test. Those errors are percentages of the all-electron HSE06 value, and a positive one lies on the side away from zero. With p or d spin, much of r²SCAN's and PBEsol's difference from HSE06 in a is this error in the core's treatment, so b and the atoms' spins compare the functionals more fairly. The field gradients weren't tested in that way. Quadrupole couplings of B, Zn, Ga, Ge and In may be somewhat off. Searching 61 defects again, with three times the random moves, found a lower state at 7 of their 183 stable charges (4%).", "definitions": "Couplings are for H = S·A·I, with the state's whole spin S, and include the sign of the isotope's magnetic moment. The isotropic part a is the contact term. The axial part b is half of the dipolar principal value of largest size, so an axial tensor has a + 2b along its axis and a − b across it. At g = 2, 28.0 MHz splits a line by 1 mT. Vzz is the electric field gradient's principal value of largest size, and η is |Vxx − Vyy|/|Vzz|. In the methods other than HSE06, b and Vzz are from the principal values whose axes lie nearest to HSE06's. An atom's spin is the net spin, in electrons, of all the space that is nearer to it than to any other atom, so a vacancy's is shared among its neighbours. The parts by angular momentum are those within its PAW sphere, which misses much of a diffuse orbital and can take in some of a neighbour's. Places are in Å from the defect's middle. They and the axes are in the Cartesian frame of the primitive cell below. A small v is a vacancy.", "notes": ["In PBEsol on the mesh a level is partly filled, or a filled one lies above an empty one, so there the state isn't a gapped ground state at this spin.", "In PBEsol the largest coupling of the atom with the most spin differs between the one k-point and the mesh by 22% of the larger, so the other methods' values may be rough too."], "structure_in_HSE06": {"in_words": "One In lies between the sites, with 6 Si at 2.85 to 2.87 Å. A 4-fold site of Si is empty, 1.17 Å from the In. A 4-fold site of Si is empty, 1.18 Å from the In. The two empty sites are 2.36 Å apart.", "atoms_as_element_x_y_z_spin": ["In 0.00 -0.01 0.00 -0.01", "Si 1.95 1.95 -0.73 0.20", "Si -1.95 -1.95 0.73 0.20", "Si 0.74 -1.94 -1.97 0.05", "Si -1.94 0.74 -1.97 0.05", "Si 1.94 -0.74 1.97 0.05", "Si -0.74 1.94 1.97 0.05"]}, "spin_on_all_atoms_by_element": {"HSE06": {"In": -0.01, "Si": 1.01}, "DD-PBE0": {"In": 0.0, "Si": 1.0}, "r²SCAN": {"In": -0.01, "Si": 1.01}, "PBEsol": {"In": 0.01, "Si": 0.99}, "PBEsol on the mesh": {"In": 0.01, "Si": 0.99}}, "isotopes": {"¹¹⁵In": {"I": "9/2", "γ/2π_MHz/T": 9.386, "Q_barn": 0.77, "natural_abundance_percent": 95.71, "tests_on_radicals": {"with s-like spin": {"all_electron_a_in_HSE06_MHz": 3007, "VASP's_error_percent": {"HSE06": -1, "r²SCAN": 1, "PBEsol": 4}}, "with pure p spin": {"all_electron_a_in_HSE06_MHz": -489, "VASP's_error_percent": {"HSE06": 8, "r²SCAN": 53, "PBEsol": 2}}, "VASP's_error_in_b_in_HSE06_percent": 2}}, "²⁹Si": {"I": "1/2", "γ/2π_MHz/T": -8.465, "natural_abundance_percent": 4.6832, "tests_on_radicals": {"with s-like spin": {"all_electron_a_in_HSE06_MHz": -416, "VASP's_error_percent": {"HSE06": 1, "r²SCAN": -5, "PBEsol": 2}}, "with pure p spin": {"all_electron_a_in_HSE06_MHz": -145, "VASP's_error_percent": {"HSE06": 3, "r²SCAN": -15, "PBEsol": 8}}, "VASP's_error_in_b_in_HSE06_percent": -1}}}, "about_the_shells": "No symmetry was imposed on the runs. The approximate point group has those of the crystal's operations that keep the nearby atoms within 0.07 Å (0.2 Å in a flexible network, if its bonds match), and the main spins and their couplings within 15%, in HSE06 or on a mesh if one was run. Spins and tensors are averaged over it, since the supercell and its k-point often have less symmetry than the defect. Where they split like nuclei by more than that, the group found is too low. A shell is the nuclei of one element that lie about as far from the defect's middle and whose principal values match within about 5% of the largest, by symmetry or by chance. Its values are their mean, and its place, neighbours and axis are those of one of them. Only the defect's own atoms, those with the most spin and the most strongly coupled are given, and none that lies nearly as close to the defect's image in the next cell. The values are for one frozen structure, whose spin can be gathered on fewer atoms than ESR finds. A real centre that hops or tunnels between like distortions shows their average, and one on another of the host's sites may differ.", "approximate_point_group": "C2h", "shells": [{"nucleus": "¹¹⁵In", "count": 1, "role": "the defect's own", "place_Å": "0.00 -0.01 0.00", "from_the_nearest_atom_with_the_most_spin_Å": 2.85, "neighbours": "6 Si at 2.85 to 2.87 Å", "spin_on_each_atom": {"HSE06": -0.012, "DD-PBE0": 0.001, "r²SCAN": -0.012, "PBEsol": 0.011, "PBEsol on the mesh": 0.011}, "spin_in_its_sphere_in_HSE06": {"s": -0.016, "p": -0.033, "d": 0.046}, "isotropic_a_MHz": {"HSE06": -379, "DD-PBE0": -261, "r²SCAN": -312, "PBEsol": -149, "PBEsol on the mesh": -163}, "axial_b_MHz": {"HSE06": -4.4, "DD-PBE0": -1.83, "r²SCAN": -3.78, "PBEsol": -0.54, "PBEsol on the mesh": -0.5}, "principal_values_in_HSE06_MHz": [-388, -379, -371]}, {"nucleus": "²⁹Si", "count": 2, "role": "the one with the most spin in HSE06", "place_Å": "1.95 1.95 -0.73", "neighbours": "3 Si at 2.35 to 2.38 Å and 1 In at 2.86 Å", "spin_on_each_atom": {"HSE06": 0.199, "DD-PBE0": 0.177, "r²SCAN": 0.187, "PBEsol": 0.142, "PBEsol on the mesh": 0.113}, "spin_in_its_sphere_in_HSE06": {"s": 0.021, "p": 0.072, "d": -0.001}, "isotropic_a_MHz": {"HSE06": -187, "DD-PBE0": -164, "r²SCAN": -186, "PBEsol": -145, "PBEsol on the mesh": -113}, "axial_b_MHz": {"HSE06": -23.1, "DD-PBE0": -20.3, "r²SCAN": -21.3, "PBEsol": -15.9, "PBEsol on the mesh": -12.4}, "principal_values_in_HSE06_MHz": [-234, -165, -164], "axis_of_b_in_HSE06": "-0.57 -0.57 0.59"}, {"nucleus": "²⁹Si", "count": 4, "caution": "Some of these results are doubtful; see the notes after them.", "place_Å": "0.74 -1.94 -1.97", "from_the_nearest_atom_with_the_most_spin_Å": 3.81, "neighbours": "3 Si at 2.34 to 2.39 Å and 1 In at 2.86 Å", "spin_on_each_atom": {"HSE06": 0.054, "DD-PBE0": 0.05, "r²SCAN": 0.053, "PBEsol": 0.044, "PBEsol on the mesh": 0.073}, "spin_in_its_sphere_in_HSE06": {"s": 0.005, "p": 0.02}, "isotropic_a_MHz": {"HSE06": -44.4, "DD-PBE0": -40.2, "r²SCAN": -47.6, "PBEsol": -39.4, "PBEsol on the mesh": -68.4}, "axial_b_MHz": {"HSE06": -6.42, "DD-PBE0": -5.86, "r²SCAN": -6.23, "PBEsol": -5.03, "PBEsol on the mesh": -7.9}, "principal_values_in_HSE06_MHz": [-57.2, -38.3, -37.6], "axis_of_b_in_HSE06": "-0.56 0.44 0.70", "notes_on_the_results": {"caution": ["Between the one k-point and the mesh, PBEsol differs by over a third in this shell's largest hyperfine coupling, so every method is rough there."]}}, {"nucleus": "²⁹Si", "count": 4, "place_Å": "-4.78 -2.05 3.42", "from_the_nearest_atom_with_the_most_spin_Å": 3.91, "neighbours": "4 Si at 2.35 to 2.36 Å", "spin_on_each_atom": {"HSE06": 0.019, "DD-PBE0": 0.019, "r²SCAN": 0.02, "PBEsol": 0.018, "PBEsol on the mesh": 0.013}, "spin_in_its_sphere_in_HSE06": {"s": 0.001, "p": 0.008, "d": 0.001}, "isotropic_a_MHz": {"HSE06": -9.84, "DD-PBE0": -8.47, "r²SCAN": -11.2, "PBEsol": -6.31, "PBEsol on the mesh": -9.86}, "axial_b_MHz": {"HSE06": -2.77, "DD-PBE0": -2.75, "r²SCAN": -2.82, "PBEsol": -2.51, "PBEsol on the mesh": -1.67}, "principal_values_in_HSE06_MHz": [-15.4, -7.22, -6.91], "axis_of_b_in_HSE06": "-0.58 -0.55 0.60"}, {"nucleus": "²⁹Si", "count": 2, "place_Å": "-4.73 -4.73 0.69", "from_the_nearest_atom_with_the_most_spin_Å": 3.93, "neighbours": "4 Si at 2.36 to 2.38 Å", "spin_on_each_atom": {"HSE06": 0.014, "DD-PBE0": 0.014, "r²SCAN": 0.014, "PBEsol": 0.012, "PBEsol on the mesh": 0.01}, "spin_in_its_sphere_in_HSE06": {"s": 0.001, "p": 0.006}, "isotropic_a_MHz": {"HSE06": -10.4, "DD-PBE0": -9.72, "r²SCAN": -12.2, "PBEsol": -9.88, "PBEsol on the mesh": -10.4}, "axial_b_MHz": {"HSE06": -1.98, "DD-PBE0": -1.88, "r²SCAN": -1.97, "PBEsol": -1.53, "PBEsol on the mesh": -1.08}, "principal_values_in_HSE06_MHz": [-14.3, -8.49, -8.27], "axis_of_b_in_HSE06": "0.60 0.60 -0.52"}], "agreement_between_methods": {"about": "Each is against HSE06. The overlap is 1 − Σ|s − s′|/Σ(|s| + |s′|) over all atoms, and is 1 where their spins are the same. The counts and the mean are over the shells above that have a principal value of 5 MHz or more in HSE06, and the mean is of the changes' sizes, in the principal value whose axis lies nearest to that of HSE06's largest.", "DD-PBE0": {"overlap_of_the_atoms'_spins": 0.94, "shells_with_the_same_sign_of_a": "5 of 5", "same_strongest_shell": true, "mean_change_in_the_largest_principal_value_percent": 14}, "r²SCAN": {"overlap_of_the_atoms'_spins": 0.96, "shells_with_the_same_sign_of_a": "5 of 5", "same_strongest_shell": true, "mean_change_in_the_largest_principal_value_percent": 9}, "PBEsol": {"overlap_of_the_atoms'_spins": 0.84, "shells_with_the_same_sign_of_a": "5 of 5", "same_strongest_shell": false, "mean_change_in_the_largest_principal_value_percent": 27}}, "host_crystal": {"space_group": "Fd-3m", "primitive_cell_Å": ["0.0000 2.7221 -2.7221", "-2.7221 -2.7221 0.0000", "0.0000 2.7221 2.7221"], "supercell_matrix": [[-3, -6, -3], [-3, 0, 3], [-3, 0, -3]], "nearest_image_Å": 16.3}, "run_times": ["a rough start in PBEsol or PBEsol+U, an HSE06 relaxation, and the couplings in HSE06 and then in the three other methods, and in PBEsol on a mesh, in VASP (215 atoms): 3,745 s on 32 vCPUs (AMD EPYC)."]}